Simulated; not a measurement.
{"formula": "ZrZn2Ga3", "space_group": "Cmmm", "property": "orbital make-up of the electronic states", "method": {"name": "r²SCAN, with Löwdin's projections of the states", "program": "our DFT code", "known_error": "In our tests on 61 crystals, our DFT code and VASP agreed within 0.05 eV on a centre and 1 point on a share nine times in ten, but another choice of orbitals often changes a share by 10 to 60% of itself, and typically moves a centre by 0.1 eV, or by 0.3 for an early metal's d and 0.7 for a metal's p."}, "notes": ["Our DFT code projects the states on free atoms' orbitals, made orthogonal by Löwdin's method, and our own script averages over energy, so counts and shares are approximate.", "A shell's centre is the mean energy of the middle 80% of its filled states, over all its element's atoms, and its marks are the means around their 10% and 90% points. Its count includes its share of the bonds, so a formally empty shell has one too.", "In our tests against measurement (in arXiv:1505.05245 and arXiv:2007.11150), r²SCAN put the d states of Zn and Cd 1.6 to 3.2 eV too high.", "Energies are from the Fermi level, and states are counted down to −17 eV. A shell may have gaps between its marks, so its centre is a mean and needn't be a level. Weight in a distant band can pull a mark far out, and the centre too.", "Densities of states are of both spins, and are converged to about 5%, except beside narrow peaks and in dips. Those at the Fermi level are averaged over about 0.1 eV, so beside a steep edge they take in its tail.", "The rest of the states lies in shells that aren't named, such as most elements' outer s, or in no orbital, as between the atoms. Most metals' empty p shells aren't projected on, so their neighbours' counts and shares take in part of that weight."], "values": {"filled_shells": {"Zr 4d": {"electrons_per_atom": 3.5, "centre_eV": -2.42, "lower_mark_eV": -6.4, "upper_mark_eV": -0.4}, "Zn 3d": {"electrons_per_atom": 9.9, "centre_eV": -7.93, "lower_mark_eV": -8.3, "upper_mark_eV": -7.5}, "Ga 4s": {"electrons_per_atom": 1.2, "centre_eV": -6.76, "lower_mark_eV": -10.2, "upper_mark_eV": -2.6}, "Ga 4p": {"electrons_per_atom": 2.5, "centre_eV": -3.93, "lower_mark_eV": -8.7, "upper_mark_eV": -1.0}}, "states_at_the_fermi_level_per_eV_per_atom": 0.23, "mean_states_per_eV_per_atom_in_ranges_from_the_fermi_level": {"−1.5 to 0 eV": 0.32, "−0.3 to 0 eV": 0.29, "0 to 0.3 eV": 0.18, "0 to 1.5 eV": 0.38}, "shares_at_the_fermi_level_percent": {"Zr 4d": 44, "Ga 4p": 37, "Ga 4s": 7, "Zn 3d": 1, "the rest": 11}, "states_at_the_fermi_level_per_eV_per_atom_of_its_element": {"Zr 4d": 0.61, "Zn 3d": 0.01, "Ga 4s": 0.032, "Ga 4p": 0.17}}, "structure": {"cell": {"a": 4.001, "b": 12.231, "c": 3.976}, "sites": [["Zr", "2a", 0, 0, 0], ["Zn", "4i", 0, 0.3243, 0], ["Ga", "2c", 0.5, 0, 0.5], ["Ga", "4j", 0, 0.172, 0.5]], "relaxed_in": "r²SCAN", "starting_structure": "a calculated one from the Alexandria database"}, "ground_state": {"method": "r²SCAN", "program": "our DFT code", "energy_above_hull_meV_per_atom": 64, "magnetic_order": "none"}, "notes_on_the_results": {"notes": ["Within 1.5 eV of the Fermi level the density of states, per eV and atom and averaged over about 0.1 eV, is highest (0.68) at +1.40 eV. Within 1.5 eV of the Fermi level it is lowest (0.18) at +0.15 eV."]}, "run_times": {"this_property": ["Our DFT code, r²SCAN single point with density of states (6 atoms, 9×9×9 k-mesh, 17×17×17 k-mesh for the density of states): 18 s on 16 vCPUs (AMD EPYC)."]}}